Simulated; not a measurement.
{"formula": "Fr2LiIr(CN)6", "space_group": "Fm-3m", "property": "band gap", "method": {"name": "HSE06, without phonons or spin–orbit coupling, but for the values that name the coupling", "program": "dft", "known_error": "In our tests on nine compounds of Pd, Pt or Ir without moments, none an oxide, fluoride or chloride, HSE06 missed the measured gap by 0.3 eV on average, either way."}, "notes": ["If this gap lies between the filled and the empty d levels of Ir, excitations within that shell can absorb light far below it.", "The change that spin–orbit coupling makes to the gap is from HSE06 made self-consistent with it.", "The remaining notes are on the crystal's structure and ground state.", "Nearly all the compounds of Fr from which the hull is built are copies of like elements' compounds, so a missing competing phase is likelier than usual."], "values": {"band_gap_eV": 6.42, "gap_type": "indirect", "valence_top_at": "X", "conduction_bottom_at": "Γ", "least_direct_gap_eV": 6.81, "least_direct_gap_at": "Γ", "band_gap_with_spin_orbit_eV": 6.18, "least_direct_gap_with_spin_orbit_eV": 6.54}, "structure": {"cell": {"a": 10.749}, "sites": [["Fr", "8c", 0.25, 0.25, 0.25], ["Li", "4a", 0, 0, 0], ["Ir", "4b", 0.5, 0.5, 0.5], ["C", "24e", 0.3131, 0, 0], ["N", "24e", 0.205, 0, 0]], "relaxed_in": "r²SCAN", "starting_structure": "a guess, made by putting other elements into another crystal's structure, with its cell estimated from like compounds, by learned potentials and a fit to DFT's volumes"}, "ground_state": {"method": "r²SCAN", "program": "dft", "energy_above_hull_meV_per_atom": 0, "band_gap_eV": 5.72, "band_gap_with_spin_orbit_eV": 5.52, "magnetic_order": "none"}, "run_times": {"this_property": ["HSE06 single point with band energies (16 atoms, 16 k-points, bands at 3 k-points): 23 s on 16 vCPUs (Intel Xeon).", "HSE06 single point (16 atoms, 16 k-points): 8 s on 16 vCPUs (Intel Xeon).", "HSE06+SOC single point (16 atoms, 16 k-points): 3.3 min on 32 vCPUs (Intel Xeon).", "Together these used 1.9 vCPU-hours."]}}